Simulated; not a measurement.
{"step": "Hf(CH3)2Cp2* → Hf(CH2)(CH3)Cp2* + H*", "abbreviations": {"Cp": "cyclopentadienyl, C5H5"}, "face": "HfN(100)", "about": "Part of a network of reactions for the thermal atomic layer deposition of HfN on itself. The slab was cut from the crystal at rev-vdW-DF2's lattice (a = 4.529 Å), and is 6.9 Å thick, with its lowest 50% of atoms held and Hf and N outermost. In rev-vdW-DF2 it had the lowest surface energy of 6 endings with the film's own formula, of 6 low-index faces that aren't polar, each in its smallest cell. In rev-vdW-DF2's tests of this slab with Cl, CO and an adatom, a finer k-mesh than the energies' moved an energy of adsorption by up to 0.02 eV (1.1%), a wider cell (where the site was the same) by 0.01 eV (0.6%), and more held layers by 0.07 eV (3.0%), where the percentages are of those energies' mean size. Its low work function can bring the program's warning of density in the vacuum, but 7.5 Å more vacuum moved the energies of NH₃, NH₂ and Br by at most 0.001 eV (0.1% of their binding). Vibrations are taken on a rigid slab, so by the reduced mass the stretch of a bond to one of its N, other than H's, can be a quarter or more too low.", "method": "Plane-wave PAW DFT in our DFT code. rev-vdW-DF2 made the structures and vibrations, from starts that learned potentials proposed, and r²SCAN+rVV10, optB88-vdW and RPBE are single points on those structures. optB88-vdW is close kin to rev-vdW-DF2, so their agreement shows little, and RPBE has no dispersion, so it binds large fragments too weakly. A star marks what is adsorbed. Each fragment is alone in its cell on a clean face, where a film that grows is crowded and rough. Energies are electronic, with no zero-point energy unless they say so. The slab is Hf60N60, with its lowest 60 atoms held, in a cell of 1.54 nm² by 27.5 Å, with a dipole correction. Its k-mesh is 2×2 shifted for structures and 3×3 shifted for energies, which are extrapolated from a Gaussian smearing of 0.2 eV. Each energy had a search for lower electronic states. rev-vdW-DF2's also tested for a magnet, and the other methods have spin only where it found one. Wavenumbers are with the slab held still, so by the reduced mass the stretch of a bond to one of its atoms is too low, by up to about half where that atom is much the lighter. Reactants and products are each at their lowest found, and apart, from runs that aren't among those timed here. For a metal complex that any cycle doses, a whole silane, H2, O2, O3 and N2O, that is only among the forms in which it lands from the gas. Free molecules and solids were relaxed in rev-vdW-DF2 too, in cells and meshes of their own, and each method has one cutoff for them and the slab. Atoms count as bonded within 1.22 times the sum of their covalent radii plus 0.1 Å, and hollows of different stacking aren't told apart.", "search": "The learned potential PET-MAD began 18 scans and 40 guesses with the bonds half made, and refined the lowest, which it also tried at 24 other places. Another learned potential climbed from 32 copies of the lowest tops. DFT tried 4 of the lowest paths, and a lower one may exist. Moves between sites and conformers are taken to be faster than the step. One calculator jumped between all these structures, which is the likely cause of any warning on its trajectory's energy.", "known_errors": ["Against 15 barriers of small molecules on Ru, Rh, Ir and NiAl, derived from measurements (three are those of functionals that match molecular beams, one of them RPBE), the mean absolute error was 0.41 eV (46% of the mean size) in rev-vdW-DF2, 0.50 (55%) in r²SCAN+rVV10, 0.35 (39%) in optB88-vdW and 0.16 (18%) in RPBE. On average rev-vdW-DF2 put the 7 from the gas 0.56 eV (77%) too low, the 5 splittings on the surface 0.29 eV (31%) too low and the 3 recombinations 0.28 eV (22%) too high. In rev-vdW-DF2, 29 differences between them of over 0.2 eV (0.87 on average) were 58% off, and 86% had the right sign. So rev-vdW-DF2 missed our pass mark (0.2 eV and 25%, with differences under 50% off and 85% right in sign). RPBE met it. Trends between faces are barely tested. No measured case had a halogen, a precursor or a large ligand, or was on Mo or a silicide.", "In all 26 whole reactions that were checked against tabulated enthalpies (of metal halides, carbonyls and RuO₄), all four methods put the way from the gaseous precursor to the film too far uphill, by a mean 1.6 to 1.9 eV a molecule (47% to 57% of the mean size). Their spread doesn't show this error, and how it's shared among the steps is unknown.", "A random 162 steps were searched again on PET-MAD alone, about three times as hard and from another seed. In rev-vdW-DF2 its top was over 0.1 eV lower (about 14% of a typical barrier) in 24, and that much higher in 11. Only 10 of the lower ones were converged saddles that lead to the products, and those were at most 0.5 eV lower.", "As a test of the program alone, VASP made r²SCAN+rVV10 single points on the same structures for 1099 steps of smaller fragments without spin. Its barriers differed from our DFT code's by a mean 0.004 eV (0.6% of their mean size), and by at most 0.03."], "outcome": "The top is a saddle that was converged on DFT's forces, with a negative curvature along its mode. DFT relaxations from its two sides gave the structures before and after it. Those could stop at 0.05 eV/Å, so either may be a shelf and no true minimum.", "top_above_the_reactants_eV": {"rev-vdW-DF2": 1.08, "r²SCAN+rVV10": 1.05, "optB88-vdW": 1.14, "RPBE": 1.36, "range": "0.31 eV, 27% of their mean size (0.09 eV without RPBE)"}, "top_above_the_free_molecule_eV": {"rev-vdW-DF2": 0.01, "r²SCAN+rVV10": -0.28, "optB88-vdW": -0.1, "RPBE": 1.56, "range": "1.84 eV, 377% of their mean size (0.29 eV without RPBE)", "signs": "differ, but only by RPBE's"}, "reaction_energy_eV": {"r²SCAN+rVV10": -0.71, "optB88-vdW": -0.55, "RPBE": -0.38, "signs": "agree"}, "rates": {"about": "By transition-state theory, at kT/h over the highest in free energy of the top and the two sides, with no tunnelling, diffusion or count of equivalent paths. Where two fragments meet, a constant is per site, and is to be multiplied by both coverages. The adsorbate's atoms vibrate harmonically on a rigid slab, with imaginary modes and those under 50 cm⁻¹ raised to that, which understates the entropy of what is loosely bound.", "°C": [200, 300, 400], "forward": {"rev-vdW-DF2_zero_point_change_to_the_top_eV": -0.12, "rev-vdW-DF2_prefactor_over_the_top_at_300_°C_per_s": "6.2e+11", "log10_rate_constant_per_s": {"rev-vdW-DF2": [1.6, 3.4, 4.6], "r²SCAN+rVV10": [1.9, 3.6, 4.9], "optB88-vdW": [0.9, 2.8, 4.2], "RPBE": [-1.4, 0.9, 2.5], "range": [3.3, 2.7, 2.4], "range_without_RPBE": [1.0, 0.8, 0.7]}}, "backward": {"rev-vdW-DF2_zero_point_change_to_the_top_eV": 0.01, "rev-vdW-DF2_prefactor_over_the_top_at_300_°C_per_s": "2.9e+12", "log10_rate_constant_per_s": {"rev-vdW-DF2": [-3.3, -0.6, 1.4], "r²SCAN+rVV10": [-6.4, -3.1, -0.8], "optB88-vdW": [-5.7, -2.5, -0.3], "RPBE": [-6.3, -3.0, -0.7], "range": [3.1, 2.5, 2.2], "range_without_RPBE": [3.1, 2.5, 2.2]}}, "from_the_gas": {"about": "Of an ideal gas that is trapped at every collision, and then either leaves or takes this step, on 15 sites a nm².", "collisions_per_site_and_s_at_10_Pa": [4400.0, 4000.0, 3700.0], "log10_chance_per_collision": {"rev-vdW-DF2": [-5.1, -5.1, -5.1], "r²SCAN+rVV10": [-1.9, -2.5, -2.9], "optB88-vdW": [-3.9, -4.2, -4.3], "RPBE": [-21.6, -18.7, -16.7], "range": [19.7, 16.2, 13.8], "range_without_RPBE": [3.2, 2.6, 2.2]}}}, "in_rev-vdW-DF2": {"apart": {"Hf(CH3)2Cp2*": "C to 1 Hf (×2)", "Hf(CH2)(CH3)Cp2*": "C to 1 Hf (×2); H to 1 Hf (×2)", "H*": "H to 1 Hf"}, "along_the_path": {"before": {"eV_against_the_top_on_the_structures_mesh": -1.02, "parting_C2–H4_Å": 1.11, "bonded": "C to 1 Hf"}, "top": {"eV_against_the_top_on_the_structures_mesh": 0.0, "parting_C2–H4_Å": 1.61, "bonded": "C to 1 Hf (×2); H to 1 Hf and 1 N"}, "after": {"eV_against_the_top_on_the_structures_mesh": -0.08, "parting_C2–H4_Å": 2.06, "bonded": "C to 1 Hf (×2); H to 1 Hf and 1 N"}}, "at_the_top": {"bonds_to_the_slab_Å": {"C2–Hf(s)": [2.48], "H4–N(s)": [1.23], "H4–Hf(s)": [2.18], "C6–Hf(s)": [2.8]}, "own_bonds_Å": {"Hf1–C2": 2.19, "Hf1–C6": 2.31, "Hf1–C10": 2.55, "Hf1–C12": 2.54, "C10–C12": 1.42, "Hf1–C14": 2.52, "C12–C14": 1.42, "Hf1–C16": 2.5, "C14–C16": 1.42, "Hf1–C18": 2.51, "C10–C18": 1.42, "C16–C18": 1.43, "Hf1–C20": 2.55, "Hf1–C22": 2.54, "C20–C22": 1.42, "Hf1–C24": 2.49, "C22–C24": 1.42, "Hf1–C26": 2.5, "C24–C26": 1.43, "Hf1–C28": 2.54, "C20–C28": 1.42, "C26–C28": 1.41}, "bader_charge_e": -0.3, "bader_charges_e": {"Hf1": 2.03, "C2": -0.9, "C6": -0.48, "C10": -0.12, "C12": -0.16, "C14": -0.14, "C16": -0.16, "C18": -0.16, "C20": -0.16, "C22": -0.13, "C24": -0.17, "C26": -0.16, "C28": -0.12}, "work_function_eV": {"clean": 2.87, "with_it": 2.53}, "d_band_centre_of_the_bonded_atoms_when_clean_eV": 1.44, "largest_move_of_a_slab_atom_Å": 0.12, "wavenumbers_cm-1": "1003i 26 35 43 50 55 60 63 116 137 210 224 231 243 260 275 282 288 297 353 361 438 452 536 550 596 603 604 606 675 736 772 779 782 786 791 796 797 831 832 833 837 871 881 886 890 1000 1001 1003 1004 1038 1046 1048 1050 1056 1069 1122 1123 1243 1245 1251 1356 1357 1361 1363 1366 1398 1424 1425 1427 1428 1450 2836 2893 2927 2963 2963 3062 3071 3128 3131 3137 3140 3144 3146 3153 3156", "structure_Å": "Hf1 0.00 0.00 3.91; C2 -1.31 0.76 2.32; H3 -1.38 1.86 2.33; H4 -0.39 0.20 1.11; H5 -2.32 0.32 2.36; C6 1.66 -1.02 2.67; H7 2.16 -0.23 2.07; H8 1.17 -1.80 2.05; H9 2.45 -1.52 3.26; C10 -0.29 -2.50 4.30; H11 0.41 -3.20 3.84; C12 -1.50 -2.04 3.72; H13 -1.91 -2.35 2.75; C14 -2.12 -1.15 4.63; H15 -3.07 -0.64 4.49; C16 -1.29 -1.05 5.77; H17 -1.49 -0.46 6.66; C18 -0.15 -1.88 5.56; H19 0.68 -2.02 6.25; C20 1.27 2.20 3.66; H21 1.50 2.63 2.68; C22 0.12 2.48 4.44; H23 -0.71 3.12 4.15; C24 0.23 1.76 5.66; H25 -0.49 1.78 6.47; C26 1.47 1.05 5.64; H27 1.86 0.42 6.43; C28 2.11 1.33 4.41; H29 3.07 0.94 4.08; Hf(s) -1.98 1.15 -0.04; N(s) 0.05 -0.07 0.00; Hf(s) 2.01 -1.24 -0.10"}}, "notes": ["Hf(CH3)2Cp2* is taken as it lands from the gas, with no full bond from its Hf to the slab. A form with one may be much lower, and may be the one in which it lands on another face.", "Whatever has over nine atoms other than H is in a wider cell than the rest. Each energy is taken against its own cell's clean slab.", "In RPBE the reactant lies above the free molecule at this structure, so that method's rates here mean little."], "run_times": ["a search for a fragment's poses with the learned potential PET-MAD (149 atoms): 1,590 s on 16 vCPUs (Intel Xeon).", "a search for a step's saddles with the learned potential PET-MAD (149 atoms): 1,307 s on 16 vCPUs (Intel Xeon).", "rev-vdW-DF2 search for a saddle and its ends in our DFT code, with the learned potential PET-MAD choosing the steps, 2 runs (149 atoms): 3,190 to 5,235 s each on 16 vCPUs (Intel Xeon).", "rev-vdW-DF2 relaxation of a slab in our DFT code (120 atoms): 125 s on 16 vCPUs (AMD EPYC).", "a run of our DFT code that needed more memory, 2 runs (120 to 149 atoms): 302 to 345 s each on 16 vCPUs (AMD EPYC).", "rev-vdW-DF2 single point on a slab in our DFT code, with a search for lower electronic states, 2 runs (120 to 149 atoms): 836 to 1,102 s each on 32 vCPUs (AMD EPYC, Intel Xeon).", "r²SCAN+rVV10 single point on a slab in our DFT code, with a search for lower electronic states, 2 runs (120 to 149 atoms): 994 to 1,215 s each on 16 vCPUs (Intel Xeon).", "optB88-vdW single point on a slab in our DFT code, with a search for lower electronic states, 2 runs (120 to 149 atoms): 221 to 323 s each on 16 vCPUs (AMD EPYC, Intel Xeon).", "RPBE single point on a slab in our DFT code, with a search for lower electronic states, 2 runs (120 to 149 atoms): 226 to 252 s each on 16 vCPUs (AMD EPYC, Intel Xeon).", "rev-vdW-DF2 single point on a slab in our DFT code, with a search for lower electronic states (120 atoms): 122 s on 16 vCPUs (AMD EPYC).", "searches for saddles and their ends with a learned potential, and not DFT (149 atoms): 20 s on one shared H100.", "rev-vdW-DF2 force constants of an adsorbate by finite differences in our DFT code, 5 runs (149 atoms): 1,694 to 3,690 s each on 16 vCPUs (AMD EPYC, Intel Xeon)."]}